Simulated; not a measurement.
{"formula": "YAgGa2", "space_group": "Pnma", "property": "optical response and colour of a metal", "method": {"name": "r²SCAN", "program": "dft", "known_error": "In our tests on 21 metals, its reflectance near 633 nm missed the measured one by 4 percentage points in the median, but by 19 to 28 in copper, TiN and AuAl₂, and in an earlier test by 38 in VN."}, "notes": ["The spectrum is that of independent particles, without local fields or spin–orbit coupling. The free electrons' damping isn't calculated, but taken as 0.1 eV. The transitions between bands are smeared by 0.1 eV, and their lifetimes, which would smooth peaks and dips, are left out.", "A reflectance is a flat surface's at normal incidence, and the colour is that of its mirror reflection in daylight. They and ε are means over polarisations. The film is free-standing and has that mean ε, and the sunlight is AM1.5G. The sphere is far smaller than the wavelength, and a value for a range is a mean over photon energy.", "r²SCAN puts the filled d bands of Ag too high, so any transitions from them begin too low, in a true metal by some tenths of an eV.", "The lowest plasmon is taken as the first energy at which ε₁ rises through zero with an ε₂ under 2, or under 5 if that zero is sharp. The strongest peak of energy loss can lie far higher. Over 8 eV ε₁ often grazes zero, so the plasmon can be many eV wide, and another zero could have counted. Its energy hasn't been tested against measurement."], "values": {"unscreened_plasma_energy_of_free_electrons_eV": 1.57, "least_unscreened_plasma_energy_over_polarisations_eV": 1.02, "polarisation_of_plasmon_and_onset": "along a", "lowest_plasmon_eV": 13.83, "interband_onset_eV": null, "reflectance_percent": {"450 nm": 61, "550 nm": 58, "633 nm": 58, "650 nm": 59}, "permittivity_at_633_nm": {"ε1": 7.6, "ε2": 33}, "interband_ε2": {"0.5 eV": 31, "0.75 eV": 35, "1 eV": 33, "1.25 eV": 32, "1.5 eV": 32, "2 eV": 33, "3 eV": 21, "5 eV": 6.3}, "colour_CIELAB": {"L*": 81, "a*": 0, "b*": -2, "C*": 2}, "sunlight_absorbed_by_an_opaque_piece_percent": 42, "daylight_through_a_10_nm_film_percent": 14, "width_of_hyperbolic_range_eV": 0.0, "absorption_of_a_small_sphere_in_water_um2_per_um3": {"400 to 700 nm": 9.6, "700 to 1350 nm": 3.0}, "mean_interband_ε2_from_800_to_2500_nm": 33}, "structure": {"cell": {"a": 6.942, "b": 4.32, "c": 10.188}, "sites": [["Y", "4c", 0.2201, 0.25, 0.1755], ["Ag", "4c", 0.4541, 0.25, 0.9043], ["Ga", "4c", 0.0725, 0.25, 0.8468], ["Ga", "4c", 0.2978, 0.25, 0.4651]], "relaxed_in": "r²SCAN", "starting_structure": "a guess, made by putting other elements into another crystal's structure, and relaxing or resizing it with learned potentials"}, "ground_state": {"method": "r²SCAN", "program": "dft", "energy_above_hull_meV_per_atom": 20, "magnetic_order": "none"}, "notes_on_the_results": {"notes": ["The free electrons' plasma energy is 1.57 eV (1.8 along a, 1.8 along b and 1.0 along c). The plasmon is given for light polarised along a, where the crystal conducts best. That polarisation's ε₁ first rises through zero at 0.23 eV, but with an ε₂ of 44 that is too damped to count as a plasmon. The lowest zero that is sharp, or has little loss, is the plasmon at 13.83 eV.", "Up to 8 eV, the mean ε₂ of the transitions between bands has a local peak of 35 at 0.8 eV. For light polarised along a, the ε₂ of the transitions between bands is already over 1 at 0.3 eV, the lowest energy that is looked at, so no onset is given. A clear window, in which it stays under 1 just above the plasmon, is looked for only where the plasmon lies under 5 eV.", "At 633 nm, depending on the polarisation, it reflects 59% along a, 55% along b and 61% along c, a contrast of 7 points by the unrounded values.", "The absorption of a small sphere of it in water has no strong, clear peak between 0.5 and 5 eV, but rises to 84 μm² per μm³ by 5 eV. The sphere's plasmon needs ε₁ near −3.5 and a small ε₂.", "From 2.18 eV to 2.52 eV, ε₁ is negative for one polarisation and positive for another. But to count as hyperbolic it has to be larger in size than ε₂ in both, and no such range is 0.05 eV wide. Within that stretch it comes nearest at 2.32 eV, where ε is 2.2 + 30i along a, 6.1 + 27i along b and −2.2 + 31i along c."]}, "run_times": {"this_property": ["r²SCAN single point with independent-particle optics (16 atoms, 210 k-points, 105-point k-mesh for the optics, 222 bands, k·p interpolation between the k-points): 53 s on 16 vCPUs (AMD EPYC)."]}}